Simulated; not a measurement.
{"formula": "Sc2TiPd9", "space_group": "P4/mmm", "property": "Bader charges", "method": {"name": "r²SCAN, with Bader's analysis of the density", "program": "our DFT code", "known_error": "In our tests on over 100 crystals, our DFT code's and VASP's mean charges of an element differed by 0.01 e in the median, and by about 0.3 e at most, in perchlorates, where our DFT code's match a calculation with all the electrons."}, "notes": ["Sites are numbered by element in the order of the structure's list, and are given only where an element's atoms differ by 0.05 e or more.", "A Bader charge is not an oxidation state: in a salt it's usually smaller, and in an alloy it also counts how the atoms share the space.", "Our own script averages the atoms' charges, and gives any maximum of the density on a bond between two like atoms of a non-metal or metalloid to those atoms.", "Electrons between the atoms, as in an electride, count as an atom's unless the density has a maximum there."], "values": {"mean_charges_e": {"Sc": 1.66, "Ti": 1.59, "Pd": -0.54}, "charges_of_unlike_sites_e": {"Pd1": -0.47, "Pd2": -0.56, "Pd3": -0.58, "Pd4": -0.54}, "mean_basin_volumes_Å3": {"Sc": 9.9, "Ti": 9.6, "Pd": 17.2}}, "structure": {"cell": {"a": 3.945, "c": 11.848}, "sites": [["Sc", "2g", 0, 0, 0.3328], ["Ti", "1a", 0, 0, 0], ["Pd", "1c", 0.5, 0.5, 0], ["Pd", "2e", 0, 0.5, 0.5], ["Pd", "2h", 0.5, 0.5, 0.3298], ["Pd", "4i", 0, 0.5, 0.1596]], "relaxed_in": "r²SCAN", "starting_structure": "a calculated one from the Alexandria database"}, "ground_state": {"method": "r²SCAN", "program": "our DFT code", "energy_above_hull_meV_per_atom": 0, "magnetic_order": "none"}, "run_times": {"this_property": ["Our DFT code, r²SCAN single point with Bader charges (12 atoms, 486 k-points): 33 s on 4 vCPUs (AMD EPYC)."]}}